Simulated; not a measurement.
{"formula": "CaPdBN", "space_group": "P4/nmm", "property": "relaxed structure and formation energy", "method": {"name": "r²SCAN", "program": "dft", "known_error": "On compounds other than oxides and halides in our tests, it missed measured formation enthalpies by 0.06 eV per atom and volumes by 1.6% on average. Its competing phases and elements may have used any of our builds. Put on one zero, their energies agreed within 0.13 meV per atom in nine of ten, but about one magnetic run in fifty ended in another state."}, "notes": ["A learned potential took the relaxation's first steps, and DFT finished it. No distortion of lower symmetry was looked for, except any that an order of spins or orbitals brings, so the crystal may be unstable against one.", "The hull is built from a list of measured and predicted phases of these elements, in the same method. Most of those were relaxed by a learned potential and then loosely by DFT, which in a few left the potential's cell as it was.", "In our tests the cohesive energies of 22 transition metals missed by 0.4 eV per atom on average, and a compound carries its elements' errors in proportion.", "The states at the Fermi level are averaged over about 0.1 eV.", "Our list of phases has no other structure of this formula, so none was compared."], "caution": "Some of these results are doubtful; see the notes after them.", "structure": {"origin_choice": 2, "cell": {"a": 3.76, "c": 7.617}, "sites": [["Ca", "2c", 0.25, 0.25, 0.3414], ["Pd", "2a", 0.75, 0.25, 0], ["B", "2c", 0.25, 0.25, 0.8323], ["N", "2c", 0.25, 0.25, 0.6538]], "relaxed_in": "r²SCAN", "before_relaxation": {"source": "a calculated one from the Materials Cloud three-dimensional crystals database, as copied in the data set Massive Atomic Diversity", "space_group": "P4/nmm", "origin_choice": 2, "cell": {"a": 3.736, "c": 7.549}, "sites": [["Ca", "2c", 0.25, 0.25, 0.3421], ["Pd", "2a", 0.75, 0.25, 0], ["B", "2c", 0.25, 0.25, 0.8354], ["N", "2c", 0.25, 0.25, 0.6539]]}}, "values": {"formation_energy_eV_per_atom": -1.039, "energy_above_hull_meV_per_atom": 11, "cohesive_energy_eV_per_atom": 5.33, "band_gap_eV": 0.0, "states_at_fermi_level_per_eV_per_atom": 0.09, "unenhanced_sommerfeld_coefficient_mJ_per_K2_per_mol_of_atoms": 0.22, "density_g_per_cm3": 5.28, "volume_Å3_per_atom": 13.46, "magnetic_order": "none", "dimensions_of_bonding": 3, "is_polar": false, "nearest_neighbours_Å": {"B–N": 1.36, "Pd–B": 2.27, "Ca–N": 2.38}, "neighbours": {"Ca": "5 N (1 at 2.38 and 4 at 2.66 Å) [CaN₅ square pyramid]", "Pd": "4 B at 2.27 Å and 4 Pd at 2.66 Å [PdB₄ tetrahedron]", "B": "1 N at 1.36 Å and 4 Pd at 2.27 Å", "N": "1 B at 1.36 Å and 5 Ca (1 at 2.38 and 4 at 2.66 Å)"}, "shortest_distances_of_other_pairs_Å": {"Ca–B": 2.97, "Ca–Pd": 3.21, "Ca–Ca": 3.59}, "lowest_mixture_of_other_formulas": [{"formula": "Ca3B2N4", "space_group": "Cmce", "share_of_atoms": 0.469, "formation_energy_eV_per_atom": -1.361, "structure_is_from": "the Materials Project"}, {"formula": "Ca2Pd6B", "space_group": "Fm-3m", "share_of_atoms": 0.375, "formation_energy_eV_per_atom": -0.699, "structure_is_from": "Alexandria"}, {"formula": "BN", "space_group": "P6_3/mmc", "share_of_atoms": 0.083, "formation_energy_eV_per_atom": -1.379, "structure_is_from": "the Materials Project"}, {"formula": "CaB6", "space_group": "Pm-3m", "share_of_atoms": 0.073, "formation_energy_eV_per_atom": -0.477, "structure_is_from": "the Materials Project"}], "energy_above_that_mixture_meV_per_atom": 11}, "notes_on_the_results": {"notes": ["Through its 5 N, Ca shares edges with 8 Ca, and corners with 4 Ca (Ca–N–Ca 178°). That count leaves out Pd and B.", "The formation energy is relative to fcc Ca, fcc Pd (ferromagnetic in r²SCAN, unlike the real metal; the moments lower that metal by about 10 meV per Pd atom), α-rhombohedral B and N₂ molecules.", "No moments survive from a start with parallel spins.", "It has no gap, as the valence and conduction bands overlap, by at least 0.21 eV.", "Its bands, in r²SCAN, touch or overlap only slightly, and that functional can close a real gap."]}, "run_times": {"relaxation_and_ground_state": ["r²SCAN single point, 4 runs (8 atoms): from 4 s (72 k-points, spin-polarised) to 8 s (784 k-points) on 4 vCPUs (AMD EPYC), summing to 22 s.", "r²SCAN relaxation (8 atoms, 384 k-points, 4 steps): 7 s on 4 vCPUs (AMD EPYC).", "r²SCAN relaxation (8 atoms, 784 k-points, 5 steps): 7 s on 16 vCPUs (Intel Xeon).", "r²SCAN single point with band energies, 2 runs (8 atoms, 432 k-points): 5 s (bands at 14 k-points) and 11 s (bands at 205 k-points) on 4 vCPUs (AMD EPYC).", "r²SCAN single point with band energies (8 atoms, 432 k-points, bands at 616 k-points): 8 s on 16 vCPUs (Intel Xeon).", "Together these used 7.0 vCPU-minutes."]}}